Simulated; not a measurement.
{"formula": "TlAcFe2O6", "space_group": "Imm2", "property": "effective masses", "method": {"name": "r²SCAN+U without spin–orbit coupling or phonons, as the bare bands' conductivity masses, averaged over each edge's carriers at 300 K", "program": "The DFT code and BoltzTraP2 26.3.1", "known_error": "We have no test on magnets, whose masses depend strongly on the functional and the U."}, "notes": ["A carrier's mass is the harmonic mean over directions.", "The distance to the next band is the least at one k-point, among the states within 0.1 eV of the edge.", "Spin–orbit coupling on its heavy atoms can change the masses markedly.", "The moments are held in their order, which a real crystal may have lost at 300 K. Another order, even of nearly the same energy, can halve or double a heavy mass.", "These masses can depend strongly on the U, and with the same U two codes differed by a quarter in one of our tests. Real carriers in such a crystal may hop as small polarons, which are left out.", "Coordinates of k are in the reciprocal axes of the conventional cell.", "The remaining notes are on the crystal's structure and ground state.", "In our tests on oxides, the gap in r²SCAN with a U missed measured ones by 0.5 eV on average, and was about as often too wide as too narrow.", "r²SCAN+U can choose the wrong magnetic order, or give one to a crystal that really has none."], "caution": "Some of these results are doubtful; see the notes after them.", "values": {"electron_mass_mₑ": 0.39, "electron_masses_by_direction_mₑ": {"along c": 0.35, "along a": 0.38, "along b": 0.44}, "electron_density_of_states_mass_mₑ": 0.37, "effective_density_of_conduction_states_at_300_K_per_cm3": 5.7e+18, "conduction_bottom_at": "Γ", "distance_to_the_next_conduction_band_of_its_spin_eV": 1.8, "hole_mass_mₑ": 1.1, "hole_masses_by_direction_mₑ": {"along a": 0.64, "along c": 0.99, "along b": 14}, "hole_density_of_states_mass_mₑ": 2.0, "effective_density_of_valence_states_at_300_K_per_cm3": 6.9e+19, "valence_top_at": "zone-boundary point k = (0, 0.5, 0.5)", "distance_to_the_next_valence_band_of_its_spin_eV": 0.39}, "structure": {"cell": {"a": 5.652, "b": 7.842, "c": 5.506}, "sites": [["Tl", "2a", 0, 0, 0], ["Fe", "4d", 0, 0.2549, 0.4755], ["Ac", "2b", 0, 0.5, 0.9711], ["O", "2a", 0, 0, 0.6022], ["O", "2b", 0, 0.5, 0.4093], ["O", "8e", 0.2322, 0.1996, 0.2067]], "relaxed_in": "r²SCAN+U (U = 2.5 eV on Fe)", "starting_structure": "a calculated one from the Alexandria database"}, "ground_state": {"method": "r²SCAN+U", "program": "dft", "energy_above_hull_meV_per_atom": 45, "magnetic_order": "antiferromagnetic"}, "notes_on_the_results": {"notes": ["The gap of these bands, 0.85 eV, is well under HSE06's, 1.72, but HSE06 can overstate the gaps of such compounds, so either may be the nearer."]}, "run_times": {"this_property": ["r²SCAN+U single point with band energies, 5 runs (10 atoms, 300 k-points, spin-polarised): from 28 s (bands at 257 k-points) to 73 s (bands at 320 k-points) on 16 vCPUs, summing to 4.4 min.", "BoltzTraP2, band interpolation and Boltzmann transport (10 atoms, 6 bands, 638 irreducible k-points): 10 s on 4 vCPUs (Intel Xeon).", "Together these used 72 vCPU-minutes."]}}